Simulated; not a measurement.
{"formula": "Cs2MnBr4Cl2", "space_group": "I4/mmm", "property": "magnetic ground state among collinear orders", "method": {"name": "r²SCAN+U+rVV10 (U = 1.7 eV on Mn)", "program": "dft", "known_error": "On oxides and halides with a U in our tests, it told rightly whether a magnet has a net moment or is an antiferromagnet in 158 of 184, missed measured ordered moments by 0.3 μB on average, and gave an order to 10 of 11 that really have none. Its competing phases and elements may have used any of our builds. Put on one zero, their energies agreed within 0.13 meV per atom in nine of ten, but about one magnetic run in fifty ended in another state."}, "notes": ["The moments are spins alone, and a site's is that within a sphere whose radius is about 0.4 of its atom's shortest bond.", "In our tests on five chlorides and bromides, the gap in r²SCAN with a U was up to 1.5 eV too narrow."], "caution": "Some of these results are doubtful; see the notes after them.", "structure": {"cell": {"a": 7.298, "c": 10.611}, "sites": [["Cs", "4d", 0, 0.5, 0.25], ["Mn", "2a", 0, 0, 0], ["Br", "8h", 0.241, 0.241, 0], ["Cl", "4e", 0, 0, 0.2166]], "relaxed_in": "r²SCAN+U+rVV10 (U = 1.7 eV on Mn)", "starting_structure": "a calculated one from the Alexandria database"}, "values": {"magnetic_order": "antiferromagnetic", "kind_of_order_is_decided_in_this_method": true, "net_moment_μB_per_formula_unit": 0.0, "site_moments_μB": {"Mn": [3.38, -3.38], "Br": [0.08, -0.08], "Cl": [0.06, -0.06]}, "list_of_orders": [{"order": "the ground state's order (spins opposed in all of the Mn–Mn pairs at 7.30 Å and half at 7.40 Å)", "energy_meV_per_magnetic_atom": -6.3}, {"order": "spins opposed in half of the Mn–Mn pairs at 7.30 Å and half at 7.40 Å", "energy_meV_per_magnetic_atom": -4.9}, {"order": "spins opposed in none of the Mn–Mn pairs at 7.30 Å and all at 7.40 Å", "energy_meV_per_magnetic_atom": -1.4}, {"order": "parallel spins", "energy_meV_per_magnetic_atom": 0}]}, "ground_state": {"method": "r²SCAN+U+rVV10", "program": "dft", "energy_above_hull_meV_per_atom": 46}, "notes_on_the_results": {"notes": ["By their coarse meshes of k-points, the list's energies can be several meV off.", "Spins are opposed in all of the Mn–Mn pairs at 7.30 Å and in half at 7.40 Å. The spins form alternating (110) layers, 5.2 Å apart. With its spins parallel, the net moment is 3.00 μB per formula unit, which counts the spin outside the spheres too.", "This is the lowest state found from four collinear starts. The list's distances and energies, per Mn, are from rougher runs with fewer k-points, on the structure relaxed from parallel spins. With the full k-points, and relaxed only where that promised a gain, this state lies 6.0 meV per Mn below parallel spins. Relaxing this order promised next to no gain, so its structure is the one to which the parallel start relaxed. In the list, the state at 0 is a metal.", "The electrons with a U may settle in several states, and this is the lowest that a search found in this cell."]}}